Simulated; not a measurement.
{"formula": "Fe3O4", "space_group": "Imma", "property": "thermal expansion", "method": {"name": "harmonic phonons by finite displacements in r²SCAN+U", "program": "Our DFT code for the forces and phonopy 4.13 for the interpolation, with our own scripts for the force constants and sums", "known_error": "In our tests of r²SCAN, 11 of 136 crystals with a measured structure had an imaginary mode, and in 7 crystals whose lowest mode was at 20i to 73i cm⁻¹, VASP's lay within 9 cm⁻¹ of it."}, "notes": ["Wavevectors q are in the reciprocal axes of the conventional cell.", "The remaining notes are on the crystal's structure and ground state.", "In our tests on oxides, the gap in r²SCAN with a U missed measured ones by 0.5 eV on average, and was about as often too wide as too narrow.", "r²SCAN+U can choose the wrong magnetic order, or give one to a crystal that really has none."], "caution": "Some of these results are doubtful; see the notes after them.", "structure": {"cell": {"a": 5.914, "b": 5.979, "c": 8.506}, "sites": [["Fe", "4a", 0, 0, 0], ["Fe", "4c", 0.25, 0.25, 0.25], ["Fe", "4e", 0, 0.25, 0.6309], ["O", "8h", 0, 0.0041, 0.2382], ["O", "8i", 0.2358, 0.25, 0.9982]], "relaxed_in": "r²SCAN+U (U = 2.5 eV on Fe)", "starting_structure": "a calculated one from the Materials Project"}, "values": {"mean_linear_expansion_at_300_K_1e-6_per_K": null}, "ground_state": {"method": "r²SCAN+U", "program": "our DFT code", "energy_above_hull_meV_per_atom": 0, "magnetic_order": "ferrimagnetic"}, "notes_on_the_results": {"notes": ["No expansion was calculated, since the quasi-harmonic approximation needs every phonon to be real.", "There are imaginary modes at 5 of the 5 wavevectors that were calculated. The lowest calculated mode is 1029i cm⁻¹ at the zone-boundary point q = (0, 0, 1). It has 65% of its kinetic energy on O and 35% on Fe. O moves furthest. So the crystal, as calculated, would distort at 0 K. But the noise in the force constants is put at 3.11 eV/Å², far above the usual. With a Hubbard U that can mean that the slightest shifts rearrange the electrons, so that the forces aren't proportional to them. The size of that frequency then means little.", "With a Hubbard U, so large an imaginary mode, beside unusually noisy force constants, probably means that the electrons' calculated state is itself unstable, or nearly so, to an order of charges or orbitals that its cell or symmetry leaves out. It then doesn't show that the real crystal distorts. So none of its frequencies counts as a value."]}, "run_times": {"this_property": ["Our DFT code, r²SCAN+U single point, 65 runs (spin-polarised): from 17 s (14 atoms, 384 k-points) to 8.7 min (28 atoms, 192 k-points) on 16 vCPUs, summing to 4.7 h.", "Our DFT code, PBEsol+U single point, 5 runs (14 atoms, spin-polarised): from 9 s (72 k-points) to 33 s (384 k-points) on 4 vCPUs (AMD EPYC), summing to 78 s.", "Our DFT code, PBEsol+U search for the lowest filling of the orbitals, 2 runs (14 atoms, 16 k-points, spin-polarised, light settings): 7 to 32 s each on 4 vCPUs (AMD EPYC).", "Our DFT code, PBEsol+U relaxation, 2 runs (14 atoms, spin-polarised): 10 s (5×5×5 k-mesh, 8 steps) and 12 s (300 k-points, 2 steps) on 16 vCPUs (AMD EPYC).", "Our DFT code, PBEsol+U single point with band energies (14 atoms, 300 k-points, bands at 154 k-points, spin-polarised): 19 s on 16 vCPUs (AMD EPYC).", "Our DFT code, PBEsol+U single point with band energies (14 atoms, 300 k-points, bands at 16 k-points, spin-polarised): 24 s on 4 vCPUs (AMD EPYC).", "Our DFT code, PBEsol+U DFPT permittivity and Born charges with their ground state (14 atoms, 300 k-points, 1,200-point k-mesh for the field's response in a reduced basis, spin-polarised): 9.3 min on 16 vCPUs (AMD EPYC).", "phonopy, phonon spectrum and thermal properties from given force constants (14 atoms): 27 s on 4 vCPUs (Intel Xeon).", "phonopy, phonon density of states from given force constants (14 atoms): 14 s on 4 vCPUs (Intel Xeon).", "Together these used 79 vCPU-hours."]}}